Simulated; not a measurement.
{"formula": "Gd3InO6", "space_group": "R-3", "property": "magnetic ordering temperature, exchange couplings and magnons", "method": {"name": "r²SCAN fit to collinear orders' energies, with a classical Monte Carlo", "program": "The DFT code and UppASD 6.0.2", "known_error": "Our tests had too few crystals with such spins to give its error."}, "notes": ["The couplings are from the energies of collinear orders, with the relaxed crystal held. 13 runs were made, in cells of up to 40 atoms. The k-meshes have 16 to 32 points.", "The magnons are from linear spin-wave theory without anisotropy.", "The Curie–Weiss temperature is much rougher than an ordering temperature, and can have the wrong sign where couplings compete.", "A coupling's neighbours are the number of such pairs that an atom of its first site has, on average.", "With the same couplings, quantum spins S would have mean-field and Curie–Weiss temperatures (S + 1)/S times as large as these classical ones.", "The model leaves out the spins' dipolar energy, which matters where they order at a few kelvin.", "The remaining notes are on the crystal's structure and ground state.", "The gap in r²SCAN is typically 20 to 30% too narrow, by our tests.", "r²SCAN can choose the wrong magnetic order, or give one to a crystal that really has none."], "caution": "The crystal's structure or ground state is in some doubt; see the notes after the results.", "values": {"neel_temperature_K": 5.4, "mean_field_temperature_K": 11, "curie_weiss_temperature_K": -16, "model_keeps_the_order": true, "magnon_bandwidth_meV": 0.87, "fastest_magnon_speed_km_per_s": 0.28, "slowest_magnon_speed_km_per_s": 0.17, "mean_spins_with_what_they_induce_μB": {"Gd": 7.0}, "chief_couplings": [{"pair": "Gd–Gd", "distance_Å": 3.54, "neighbours": 1, "spins": "opposed", "J_meV": -1.08}, {"pair": "Gd–Gd", "distance_Å": 3.58, "neighbours": 1, "spins": "opposed", "J_meV": -0.99}, {"pair": "Gd–Gd", "distance_Å": 3.58, "neighbours": 2, "spins": "opposed", "J_meV": -0.71}, {"pair": "Gd–Gd", "distance_Å": 4.04, "neighbours": 2, "spins": "parallel", "J_meV": -0.18}, {"pair": "Gd–Gd", "distance_Å": 4.16, "neighbours": 2, "spins": "parallel", "J_meV": -0.15}, {"pair": "Gd–Gd", "distance_Å": 5.19, "neighbours": 2, "spins": "opposed", "J_meV": 0.02}]}, "structure": {"cell": {"a": 9.665, "c": 11.167}, "sites": [["Gd", "18f", 0.0404, 0.2665, 0.2062], ["In", "3a", 0, 0, 0], ["In", "3b", 0, 0, 0.5], ["O", "18f", 0.028, 0.1863, 0.8771], ["O", "18f", 0.0276, 0.2118, 0.4033]], "relaxed_in": "r²SCAN", "starting_structure": "a calculated one from the Materials Project"}, "ground_state": {"method": "r²SCAN", "program": "dft", "energy_above_hull_meV_per_atom": 8, "magnetic_order": "antiferromagnetic"}, "notes_on_the_results": {"notes": ["They are fitted to E = −Σ J e·e over pairs of unit vectors, so a positive J favours parallel spins. There are 7 couplings, out to 5.2 Å, which take in those of longer bonds. Of the couplings, 1 is too small to tell from none, and taken as none. The fit misses the energies by 0.01 meV per spin, where those energies span 3.5 meV per spin.", "All of one atom's couplings add up to: Gd +2.79 meV. In such a sum each counts as positive where it favours this order. In the model, parallel spins lie 3.5 meV per spin above this order, with the structure held.", "In the model this order is stable against every small turn, so no spiral, canting or other order lies lower.", "The remaining notes are on the crystal's structure and ground state.", "Learned potentials relaxed some other structures of this formula and put them higher, and DFT didn't calculate them, so one may still be lower."]}, "run_times": {"this_property": ["r²SCAN single point, 2 runs (20 atoms, 32 k-points, spin-polarised): 22 to 28 s each on 4 vCPUs (AMD EPYC).", "r²SCAN single point, 11 runs (spin-polarised): from 12 s to 61 s (both of those: 40 atoms, 16 k-points) on 16 vCPUs, summing to 5.5 min.", "UppASD, classical Heisenberg Monte Carlo temperature scan with the model's ground state and spin waves (6 spins and 30 couplings per cell, supercells of some thousands of spins): 21 s on 16 vCPUs (AMD EPYC).", "Together these used 96 vCPU-minutes."]}}